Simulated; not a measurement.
{"formula": "Sr4GaRuO8", "space_group": "Cmmm", "property": "refractive index and optical absorption", "method": {"name": "r²SCAN by independent particles, moved to HSE06's gap, without excitons, local fields, phonons or spin–orbit coupling", "program": "dft", "known_error": "We have no test on magnets, and in our tests on 54 other crystals with direct gaps over 1.2 eV, it missed the refractive index measured below the gap by 3% on average."}, "notes": ["In a magnet one shift for all transitions is crude, and those within an ion's own shell, which colour many such crystals, are missing.", "The onsets share the error of HSE06's gap. In our one test on a magnet of a 4d or 5d metal HSE06's gap was about 2 eV wider than the measured one, and in 44 magnetic insulators of 3d metals it missed by 0.7 eV on average.", "The remaining notes are on the crystal's structure and ground state.", "r²SCAN can choose the wrong magnetic order, or give one to a crystal that really has none."], "caution": "Some of these results are doubtful; see the notes after them.", "values": {"refractive_index_at_long_wavelengths": 2.12, "electronic_permittivity": 4.51, "refractive_index_at_589_nm": 2.24, "refractive_index_at_589_nm_by_polarisation": {"along a": 2.28, "along b": 2.18, "along c": 2.27}, "birefringence_at_long_wavelengths": 0.051, "birefringence_at_589_nm": 0.097, "abbe_number": 9.5, "onset_of_direct_absorption_at_1_per_μm_eV": 2.91, "onset_above_band_gap_eV": 0.24, "onset_of_direct_absorption_at_10_per_μm_eV": 3.07, "direct_absorption_at_589_nm_per_μm": 0, "efficiency_of_an_ideal_solar_cell_0.5_μm_thick_by_direct_absorption_percent": 5.4}, "structure": {"cell": {"a": 5.528, "b": 12.47, "c": 5.527}, "sites": [["Sr", "4i", 0, 0.3541, 0], ["Sr", "4j", 0, 0.1432, 0.5], ["Ga", "2a", 0, 0, 0], ["Ru", "2c", 0.5, 0, 0.5], ["O", "4i", 0, 0.1575, 0], ["O", "4j", 0, 0.3404, 0.5], ["O", "8o", 0.2532, 0, 0.254]], "relaxed_in": "r²SCAN", "starting_structure": "a guess, made by putting other elements into another crystal's structure, and relaxing or resizing it with learned potentials"}, "ground_state": {"method": "r²SCAN", "program": "dft", "energy_above_hull_meV_per_atom": 0, "magnetic_order": "antiferromagnetic"}, "notes_on_the_results": {"notes": ["Every transition is moved up by 1.24 eV, which makes the least direct gap 2.82 eV, as in HSE06. The band gap in HSE06 is 2.68 eV, and without phonons nothing is absorbed between the two.", "The transition across r²SCAN's least direct gap is forbidden or nearly so: its Kane energy 2|p|²/m is under 0.01 eV. No transition at that point up to 3.0 eV higher has a mean Kane energy of 1 eV.", "The polarisations' onsets lie close together: their spread, from where one reaches 1 per μm to where all do, is 0.01 eV.", "Up to 10 eV, the mean ε₂, smoothed, has 6 peaks, of which the lowest in energy and the most prominent are 3.4 at 3.6 eV, 2.9 at 4.8 eV, 4.1 at 7.2 eV and 4.2 at 7.9 eV.", "Sunlight (AM1.5G) offers 4.2 mA/cm² above the band gap of 2.68 eV, of which a film 500 nm thick on a mirror, with no reflection at its front, absorbs 2.5 by direct transitions. With only the radiative loss of a perfect absorber with that gap, a film's efficiency would be 5.4%.", "The order of its spins splits polarisations that the given structure makes alike, so the spread of the onsets is unsure, and the birefringence may owe something to that order.", "The remaining notes are on the crystal's structure and ground state.", "Without a U, the gap in r²SCAN of a compound with moments on an open d shell can be several times too narrow.", "The ground state leaves out spin–orbit coupling, which is strong on Ru, and can change or remove the moments, and with them the order and any gap."]}, "run_times": {"this_property": ["HSE06 single point with band energies (28 atoms, 18 k-points, bands at 5 k-points, spin-polarised): 82 s on 16 vCPUs (AMD EPYC).", "r²SCAN single point with independent-particle optics, 2 runs (28 atoms, 128 k-points, spin-polarised): 40 s (1 k-point for the optics, 90 empty bands) and 26 min (133 empty bands) on 16 vCPUs (AMD EPYC).", "Together these used 7.6 vCPU-hours."]}}